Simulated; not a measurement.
{"material": "amorphous C₄₁N₃₀Si₂₉ at 2.181 g/cm³", "family": "covalent amorphous films", "design": {"base": "C", "second": "N", "second_percent": 30, "third": "Si", "third_percent": 29, "fourth": null, "fourth_percent": 0, "packing": 71}, "nominal_atomic_percent": {"C": 41.0, "N": 30.0, "Si": 29.0}, "method": "One cell of this glass, which learned potentials quenched from the melt and DFT then relaxed. One cell's values scatter about the glass's. Springs hindered gas molecules from forming while it was hot, and where there is Si they also hinder any O from bonding to C or H. The density is an input. So fast a quench leaves far more dangling bonds than a real film has, and the composition may really crystallise or unmix. VASP then calculated the cells in r²SCAN+rVV10 at one k-point, without spin. A cell counts as relaxed if no force is over 0.15 eV/Å. A learned potential proposes how the ions follow a strain or a field, and directions in which it slides are pinned. That can leave one cell's modulus a fifth too high. The moduli are Voigt's averages, an upper bound. Neighbours are counted within 0.4 Å of the sum of their covalent radii but not across four-membered rings, and their means are over the atoms other than hydrogen. The mean bond length averages each kind of bond's median, and leaves out bonds to hydrogen. The formation energy is from the elements' crystals and molecules, whose runs had their own cutoff and k-meshes, with no correction. The electrons' responses are plain r²SCAN's. The spectrum is of independent electrons on a finer mesh, with the empty bands raised by HSE06's shift. The index is at 633 nm, from ε∞ in a finite field, with that spectrum's dispersion. A defect's absorption can pull a cell's index below √ε∞.", "check_against_measurements": {"summary": "Against measurements on deposited films, at their measured densities, this method's mean error, and its root-mean-square error in a change, were: Young's modulus 15% high and 31% (9 cases, and 4 with no value); index 31% high and 76% (10 cases, and 7 with no value); dielectric constant κ 4% low and 23% (13 cases, and 1 with no value). Over amorphous materials of all sorts, they were 1% high and 2% for 50 bond lengths, and 1% high and 13% for 53 coordination numbers. The index did no better than predicting no change. No formation energy or thermal conductivity was compared.", "properties": {"Young's modulus": {"bar": "missed, with an error in a change of 31%, against a bar of 22% and 143% for predicting no change", "least_change_taken_as_resolved": "37%"}, "dielectric constant κ": {"bar": "missed, with an error in a change of 23%, against a bar of 15% and 40% for predicting no change", "least_change_taken_as_resolved": "27%"}, "mean bond length": {"bar": "missed, with an error in a change of 2.7% among films, against a bar of 2% and 22% for predicting no change", "least_change_taken_as_resolved": "4%"}, "mean coordination number": {"bar": "missed, with an error in a change of 13% (15% among films), against a bar of 10% and 69% for predicting no change", "least_change_taken_as_resolved": "17%"}}, "failed": {"refractive index": "an error in a change of 76%, against a bar of 3.5% and 18% for predicting no change"}}, "atoms_in_the_cell": {"C": 41, "N": 30, "Si": 29}, "density_g_per_cm3": 2.181, "youngs_modulus_gpa": 145.479, "mean_coordination": 3.08, "mean_bond_length_angstrom": 1.678, "formation_energy_ev_per_atom": -0.127, "pressure_gpa": -2.618, "bulk_modulus_gpa": 103.285, "shear_modulus_gpa": 57.49, "electronic_dielectric_constant": 5.043, "hse06_gap_between_levels_at_gamma_ev": 1.363, "failures": [], "structure_from_the_learned_potential": {"cubic_cell_side_angstrom": 10.956, "positions_angstrom": {"C": [[3.365, 6.308, 3.948], [8.937, 2.027, 9.609], [7.196, 5.732, 4.675], [0.051, 9.532, 2.701], [8.958, 5.685, 1.506], [7.298, 7.857, 1.57], [0.33, 4.979, 2.478], [2.028, 10.195, 3.772], [2.664, 4.262, 1.755], [3.018, 3.213, 1.054], [9.712, 9.092, 2.387], [2.323, 9.463, 2.62], [9.45, 5.425, 4.012], [2.955, 10.67, 4.787], [7.322, 9.169, 2.19], [2.698, 1.221, 7.373], [1.126, 9.095, 1.926], [7.67, 4.103, 2.918], [8.488, 9.633, 2.827], [6.516, 6.684, 5.052], [1.498, 4.425, 2.677], [4.133, 2.765, 4.385], [2.916, 1.229, 8.623], [8.143, 10.774, 8.435], [2.89, 2.702, 4.822], [2.371, 6.865, 8.725], [10.032, 5.389, 2.663], [0.533, 10.19, 3.938], [7.897, 4.68, 1.695], [4.603, 3.496, 7.626], [3.085, 7.963, 9.07], [0.97, 8.295, 0.715], [9.709, 7.941, 1.547], [8.149, 4.953, 4.014], [4.326, 10.344, 4.735], [8.704, 0.852, 9.052], [8.527, 7.16, 1.568], [7.948, 3.06, 7.366], [8.918, 2.98, 6.603], [10.741, 7.515, 0.656], [3.445, 2.23, 0.294]], "N": [[10.057, 9.997, 6.128], [5.56, 8.615, 7.141], [5.876, 7.207, 9.799], [7.316, 10.264, 5.59], [5.258, 2.888, 4.009], [8.336, 8.109, 7.015], [0.323, 3.285, 8.015], [0.446, 1.552, 5.644], [6.054, 2.841, 1.25], [0.689, 1.659, 10.425], [0.348, 7.332, 5.199], [5.946, 1.699, 9.497], [5.507, 0.466, 7.329], [8.681, 6.516, 9.605], [5.316, 9.851, 9.577], [5.318, 0.226, 1.023], [5.293, 5.675, 1.0], [0.522, 4.349, 5.495], [10.649, 4.625, 10.0], [4.866, 9.747, 3.527], [2.807, 10.386, 10.752], [2.97, 5.556, 4.785], [10.123, 5.824, 7.254], [4.6, 8.544, 0.99], [1.674, 5.944, 8.453], [7.144, 6.057, 7.641], [3.746, 6.956, 2.954], [6.776, 4.364, 9.91], [6.929, 0.908, 3.209], [4.444, 4.636, 7.502]], "Si": [[9.858, 5.965, 10.779], [6.429, 4.398, 0.654], [1.898, 4.195, 4.512], [6.059, 10.534, 2.461], [7.359, 2.918, 9.136], [3.556, 5.847, 1.237], [10.789, 3.0, 6.4], [3.915, 8.671, 2.571], [5.62, 10.192, 6.131], [7.002, 5.989, 9.301], [0.214, 4.959, 8.377], [2.225, 1.133, 10.377], [8.122, 0.026, 4.153], [2.197, 1.232, 5.644], [8.794, 6.685, 7.876], [2.232, 8.794, 10.44], [0.029, 8.883, 5.231], [8.501, 9.786, 6.849], [4.488, 10.03, 0.097], [5.219, 1.766, 0.29], [6.741, 7.411, 6.663], [5.785, 7.31, 0.593], [6.338, 0.038, 8.796], [4.969, 8.344, 8.777], [6.539, 2.601, 2.906], [10.702, 2.775, 9.66], [10.359, 0.37, 4.971], [10.568, 5.867, 5.528], [4.616, 1.718, 8.051]]}}, "structure_relaxed_by_dft": {"cubic_cell_side_angstrom": 10.956, "positions_angstrom": {"C": [[3.34, 6.289, 3.949], [9.041, 2.046, 9.567], [7.22, 5.784, 4.721], [0.022, 9.507, 2.703], [8.96, 5.672, 1.545], [7.258, 7.823, 1.609], [0.363, 5.076, 2.46], [2.004, 10.185, 3.752], [2.636, 4.199, 1.62], [3.093, 3.089, 1.072], [9.674, 9.083, 2.388], [2.3, 9.473, 2.595], [9.477, 5.603, 4.012], [2.91, 10.643, 4.797], [7.289, 9.136, 2.223], [2.665, 1.205, 7.309], [1.099, 9.086, 1.921], [7.672, 4.16, 3.0], [8.455, 9.6, 2.87], [6.511, 6.746, 5.043], [1.449, 4.348, 2.467], [4.043, 2.723, 4.361], [2.935, 1.203, 8.612], [8.177, 10.782, 8.466], [2.768, 2.62, 4.696], [2.412, 6.883, 8.705], [10.049, 5.486, 2.702], [0.51, 10.189, 3.914], [7.924, 4.646, 1.728], [4.645, 3.426, 7.533], [3.106, 7.985, 9.072], [0.945, 8.287, 0.711], [9.662, 7.944, 1.533], [8.188, 5.032, 4.064], [4.289, 10.363, 4.766], [8.777, 0.87, 9.039], [8.503, 7.138, 1.583], [7.908, 3.049, 7.375], [8.861, 3.044, 6.581], [10.714, 7.521, 0.651], [3.547, 2.166, 0.267]], "N": [[10.062, 10.004, 6.117], [5.569, 8.627, 7.157], [5.872, 7.209, 9.818], [7.324, 10.25, 5.611], [5.204, 2.858, 4.094], [8.337, 8.124, 7.038], [0.317, 3.311, 7.987], [0.338, 1.585, 5.593], [6.042, 2.842, 1.355], [0.752, 1.737, 10.476], [0.461, 7.36, 5.249], [6.205, 1.652, 9.733], [5.598, 0.473, 7.363], [8.673, 6.498, 9.62], [5.338, 9.87, 9.611], [5.346, 0.198, 1.074], [5.228, 5.623, 0.951], [0.462, 4.353, 5.449], [10.69, 4.654, 9.994], [4.853, 9.781, 3.566], [2.818, 10.386, 10.775], [2.875, 5.42, 4.637], [10.147, 5.87, 7.267], [4.562, 8.532, 1.003], [1.714, 5.951, 8.45], [7.15, 6.066, 7.653], [3.85, 7.089, 3.186], [6.819, 4.35, 9.957], [6.935, 0.923, 3.26], [4.578, 4.589, 7.557]], "Si": [[9.86, 5.959, 10.773], [6.437, 4.371, 0.708], [1.784, 4.111, 4.386], [6.052, 10.536, 2.507], [7.383, 2.889, 9.175], [3.443, 5.731, 0.833], [10.722, 3.03, 6.38], [3.909, 8.679, 2.609], [5.641, 10.193, 6.172], [6.99, 5.973, 9.314], [0.243, 4.982, 8.363], [2.266, 1.137, 10.307], [8.105, 10.951, 4.178], [2.097, 1.206, 5.645], [8.79, 6.698, 7.896], [2.259, 8.793, 10.474], [0.079, 8.9, 5.257], [8.503, 9.802, 6.868], [4.501, 10.037, 0.126], [5.337, 1.732, 0.319], [6.738, 7.418, 6.668], [5.738, 7.284, 0.616], [6.357, 0.117, 8.894], [4.994, 8.378, 8.798], [6.518, 2.625, 2.995], [10.767, 2.809, 9.668], [10.318, 0.366, 4.937], [10.605, 5.927, 5.542], [4.39, 1.624, 7.644]]}}, "run_times": ["melt and quenches on learned NEPs in LAMMPS, and an anneal on PET-MAD-S 1.6, 6 runs (100 atoms): 3,626 to 5,332 s each on 4 vCPUs (AMD EPYC).", "r²SCAN+rVV10 relaxation in VASP, 5 runs (100 atoms): 300 to 1,509 s each on 16 vCPUs (AMD EPYC, Intel Xeon).", "r²SCAN response to a field in VASP, with no result, 2 runs: 53 to 62 s each on 16 vCPUs (AMD EPYC, Intel Xeon).", "r²SCAN+rVV10 elastic constants in VASP, 5 runs (100 atoms): 916 to 1,699 s each on 16 vCPUs (AMD EPYC).", "HSE06 levels in VASP, 3 runs (100 atoms): 74 to 474 s each on 16 vCPUs (AMD EPYC, Intel Xeon).", "r²SCAN optical spectrum in VASP, 3 runs (100 atoms): 425 to 655 s each on 16 vCPUs (AMD EPYC).", "r²SCAN response to a field in VASP (100 atoms): 2,071 s on 16 vCPUs (AMD EPYC).", "r²SCAN response to a field in VASP (again, by damped steps, as the Born charges had missed their sum rule) (100 atoms): 4,041 s on 16 vCPUs (Intel Xeon).", "r²SCAN+rVV10 force constants in VASP (100 atoms): 652 s on 16 vCPUs (AMD EPYC)."]}